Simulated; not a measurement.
{"formula": "Y2MgZrO6", "space_group": "P2_1/c", "property": "Seebeck coefficient against doping and temperature", "of": {"carriers": "holes"}, "method": {"name": "Boltzmann equation at a constant relaxation time, on r²SCAN's bands with spin–orbit coupling", "program": "The DFT code and BoltzTraP2 26.3.1", "known_error": "In our only tests with gaps over 1 eV in r²SCAN, on three oxides and TiCoSb, whose gaps reach 2.2 eV, it fell short of all 14 measured coefficients, typically by a third."}, "notes": ["BoltzTraP2 interpolated the bands from 145 k-points that symmetry leaves distinct, and misses further points near the edges by about 3 meV.", "Each mass is that of one parabolic band with as many holes and the same conductivity or Seebeck coefficient.", "The values without an axis are for grains of all orientations side by side. In so low a symmetry the axes are the conductivity's principal ones, which are found anew at each doping and temperature.", "While one sign of carrier conducts, the coefficient depends on how the relaxation time changes with energy, and not on its length. The second set of values has scattering in proportion to the density of states, which in doped crystals missed measurements by more, nearly always falling short, and sometimes had the wrong sign.", "Doping only moves the Fermi level in the static crystal's bands, which is crude at 10²¹ per cm³. Phonon drag and polarons are left out, and whether the crystal can be so doped or so heated isn't calculated.", "The remaining notes are on the crystal's structure and ground state.", "The gap in r²SCAN is typically 20 to 30% too narrow, by our tests."], "caution": "Some of these results are doubtful; see the notes after them.", "values": {"net_doping_per_cm3": [1e+18, 1e+19, 1e+20, 1e+21], "seebeck_coefficient_microvolt_per_K": {"300 K": [662, 465, 274, 120], "600 K": [778, 580, 383, 197], "900 K": [837, 638, 441, 247]}, "seebeck_coefficient_with_scattering_by_density_of_states_microvolt_per_K": {"300 K": [573, 375, 186, 43], "600 K": [691, 493, 296, 113], "900 K": [759, 560, 363, 170]}, "seebeck_coefficient_by_axis_microvolt_per_K": {"best conducting": {"300 K": [650, 452, 261, 105], "600 K": [758, 559, 362, 176], "900 K": [813, 614, 417, 222]}, "second": {"300 K": [704, 506, 316, 154], "600 K": [810, 612, 414, 223], "900 K": [865, 666, 468, 273]}, "third": {"300 K": [697, 499, 308, 153], "600 K": [830, 632, 435, 249], "900 K": [884, 686, 488, 293]}}, "conductivity_over_relaxation_time_1e18_per_ohm_m_s": {"300 K": [0.01, 0.1, 0.97, 7.5], "600 K": [0.0059, 0.059, 0.58, 5.0], "900 K": [0.0038, 0.038, 0.38, 3.5]}, "conductivity_over_relaxation_time_by_axis_1e18_per_ohm_m_s": {"best conducting": {"300 K": [0.023, 0.23, 2.2, 15], "600 K": [0.012, 0.12, 1.1, 9.5], "900 K": [0.0069, 0.068, 0.68, 6.0]}, "second": {"300 K": [0.0046, 0.046, 0.46, 4.6], "600 K": [0.0036, 0.036, 0.36, 3.4], "900 K": [0.0027, 0.027, 0.27, 2.6]}, "third": {"300 K": [0.0027, 0.027, 0.27, 2.5], "600 K": [0.0022, 0.022, 0.22, 2.1], "900 K": [0.0018, 0.018, 0.18, 1.8]}}, "fermi_level_below_the_valence_band_top_eV": {"300 K": [-0.13, -0.07, -0.01, 0.07], "600 K": [-0.35, -0.23, -0.11, 0.02], "900 K": [-0.59, -0.41, -0.24, -0.05]}, "conductivity_mass_in_electron_masses": {"300 K": [2.8, 2.8, 2.9, 3.8], "600 K": [4.8, 4.8, 4.9, 5.6], "900 K": [7.4, 7.4, 7.5, 8.1]}, "seebeck_mass_in_electron_masses": {"300 K": [3.7, 3.7, 3.8, 4.5], "600 K": [4.5, 4.5, 4.5, 4.7], "900 K": [4.8, 4.8, 4.8, 4.8]}, "highest_power_factor_over_relaxation_time_1e10_W_per_m_K2_s": {"300 K": 11, "600 K": 19, "900 K": 21}, "doping_at_that_power_factor_per_cm3": {"300 K": 7e+20, "600 K": 1e+21, "900 K": 1e+21}, "seebeck_coefficient_at_that_power_factor_microvolt_per_K": {"300 K": 137, "600 K": 197, "900 K": 247}, "gap_of_these_bands_eV": 5.04}, "structure": {"cell": {"a": 5.408, "b": 5.687, "c": 9.517, "beta": 123.51}, "sites": [["Y", "4e", 0.2239, 0.0629, 0.7464], ["Mg", "2a", 0, 0, 0], ["Zr", "2d", 0.5, 0, 0.5], ["O", "4e", 0.1273, 0.1948, 0.4361], ["O", "4e", 0.2343, 0.6977, 0.4281], ["O", "4e", 0.3825, 0.0566, 0.252]], "relaxed_in": "r²SCAN", "starting_structure": "a guess, made by putting other elements into a known structure and scaling its cell"}, "ground_state": {"method": "r²SCAN", "program": "dft", "energy_above_hull_meV_per_atom": 51, "magnetic_order": "none"}, "notes_on_the_results": {"notes": ["The bands have a gap of 5.04 eV, against a gap of 5.05 eV without spin–orbit coupling.", "Within 0.3 eV of their top, the valence bands have maxima at Γ (one valley), at Γ (one valley, 0.09 eV lower), at the zone-boundary point k = (0, 0.5, 0) (one valley, 0.17 eV lower), at Γ (one valley, 0.20 eV lower) and further off at other points. Here k is in the reciprocal axes of the conventional cell. Valleys with a barrier of under 15 meV between them count as one.", "The highest power factor is sought among the dopings of 10¹⁷ to 10²¹ per cm³ that give the coefficient the carriers' own sign, and leave the Fermi level within 0.5 eV of the gap. At 600 and 900 K it is still rising at one of those limits."]}, "run_times": {"this_property": ["r²SCAN+SOC single point with band energies, 3 runs (20 atoms, 36 k-points): from 11 s (bands at 5 k-points) to 62 s (bands at 127 k-points) on 16 vCPUs, summing to 89 s.", "BoltzTraP2, band interpolation and Boltzmann transport (20 atoms, 22 bands, 145 irreducible k-points): 12 s on 4 vCPUs (AMD EPYC).", "BoltzTraP2, band interpolation and search for valleys (20 atoms, 22 bands, 145 irreducible k-points): 5 s on 4 vCPUs (AMD EPYC).", "Together these used 25 vCPU-minutes."]}}